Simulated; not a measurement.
{"series": "A free film of ZrO2 with faces that come from the fluorite cube's {110}, 8 layers of cations thick, at -3% biaxial strain, bare", "what_changes": "the phase and its face", "about": "These values are gathered from the members' own records, and the series may have further members that aren't given here. A pair of members is compared in the methods that have both. The methods disagree on it if two put it in opposite orders, each by more than any stated margin, and it's otherwise too close to tell if one is within that margin. Signs are counted likewise. A percentage is null where the mean size is within the margin. Agreement between methods doesn't show that they're right.", "quantities": [{"quantity": "the mean surface energy of its two faces, in J/m²", "methods_and_checks": ["Single points, in VASP unless another code is named, on r²SCAN+rVV10 structures that the learned potential PET-MAD searched, at 0 K with static nuclei. One-shot HSE06 is HSE06's energy and levels on r²SCAN+rVV10's orbitals, without self-consistency. r²SCAN+rVV10's bare surface energies, as means over Wulff shapes, against 17 measured on oxides, nearly all by calorimetry on powders: 28% off on average (our mark is 25%), and 7 are too large in size; the changes between them are 79% off (mark 50%), and 37 of 49 go the right way. This missed our marks. The measurements disagree too: monoclinic ZrO2 has 3.45 J/m² by its heat of solution (Radha et al., 2009), and 1.93 by that of adsorbing water (Drazin and Castro, 2015). r²SCAN+rVV10's shifts of the outer atoms, against 18 from diffraction on TiO2, Al2O3, MgO and ZnO: 64% off on average (our mark is 40%), and 12 are too large in size; 16 of 18 have the right sign. This missed our marks. A search with twice the effort, from another seed, found a lower form, by over 0.02 J/m², in 0 of 40 bare films that keep their phase. The largest gain was 0.00 J/m², or 0% of their mean surface energy. The records give the forms so found, but a film with no such start may have missed as much."], "members": [{"member": "monoclinic (P2₁/c), (-101)", "r²SCAN+rVV10": 1.63, "r²SCAN": 1.4, "PBEsol": 1.331, "LDA": 1.58, "one-shot HSE06": 1.292, "HSE06": 1.291}, {"member": "monoclinic (P2₁/c), (011)", "r²SCAN+rVV10": 1.774, "r²SCAN": 1.537, "PBEsol": 1.461, "LDA": 1.734, "one-shot HSE06": 1.449, "HSE06": 1.448}, {"member": "monoclinic (P2₁/c), (110)", "r²SCAN+rVV10": 1.899, "r²SCAN": 1.659, "PBEsol": 1.52, "LDA": 1.715, "one-shot HSE06": 1.515, "HSE06": 1.512}, {"member": "polar orthorhombic (Pca2₁), (011)", "note": "A film that we count as having left this phase is 0.80 J/m² lower in r²SCAN+rVV10. Its faces have over 11 μC/cm² of uncancelled charge. Any faces with which it leaves its phase are passed over, so its faces needn't be those that it has at other thicknesses."}, {"member": "polar orthorhombic (Pca2₁), (101)", "note": "It has left its phase, as it was cut."}, {"member": "polar orthorhombic (Pca2₁), (110)", "note": "A film that we count as having left this phase is 0.06 J/m² lower in r²SCAN+rVV10. It lies on another cut of the crystal than the one that breaks the fewest bonds, on which it ended higher or left its phase. Like films may lie on either cut, and a difference between them can be mainly due to that.", "r²SCAN+rVV10": 1.931, "r²SCAN": 1.673, "PBEsol": 1.6, "LDA": 1.883, "one-shot HSE06": 1.58, "HSE06": 1.578}, {"member": "tetragonal (P4₂/nmc), (100)", "note": "It has left its phase, as it was cut."}, {"member": "tetragonal (P4₂/nmc), (112)", "note": "A film that we count as having left this phase is 0.04 J/m² lower in r²SCAN+rVV10.", "r²SCAN+rVV10": 1.859, "r²SCAN": 1.611, "PBEsol": 1.512, "LDA": 1.769, "one-shot HSE06": 1.507, "HSE06": 1.504}], "agreement": {"margin": 0.02, "all methods": {"on_each_member's_sign": {"agree": 5, "disagree": 0}, "on_each_pair's_order": {"agree": 7, "disagree": 1, "too_close_to_tell": 2}}, "r²SCAN against r²SCAN+rVV10": {"on_each_member's_sign": {"agree": 5, "disagree": 0}, "on_each_pair's_order": {"agree": 9, "disagree": 0, "too_close_to_tell": 1}, "mean_difference": -0.243, "mean_absolute_difference_as_percent_of_the_mean_size": 13.3, "mean_absolute_difference_in_changes_between_members_as_percent_of_their_mean_size": 9.2}, "PBEsol against r²SCAN+rVV10": {"on_each_member's_sign": {"agree": 5, "disagree": 0}, "on_each_pair's_order": {"agree": 9, "disagree": 0, "too_close_to_tell": 1}, "mean_difference": -0.334, "mean_absolute_difference_as_percent_of_the_mean_size": 18.4, "mean_absolute_difference_in_changes_between_members_as_percent_of_their_mean_size": 26.7}, "LDA against r²SCAN+rVV10": {"on_each_member's_sign": {"agree": 5, "disagree": 0}, "on_each_pair's_order": {"agree": 8, "disagree": 1, "too_close_to_tell": 1}, "mean_difference": -0.0824, "mean_absolute_difference_as_percent_of_the_mean_size": 4.5, "mean_absolute_difference_in_changes_between_members_as_percent_of_their_mean_size": 45.4}, "one-shot HSE06 against r²SCAN+rVV10": {"on_each_member's_sign": {"agree": 5, "disagree": 0}, "on_each_pair's_order": {"agree": 9, "disagree": 0, "too_close_to_tell": 1}, "mean_difference": -0.35, "mean_absolute_difference_as_percent_of_the_mean_size": 19.2, "mean_absolute_difference_in_changes_between_members_as_percent_of_their_mean_size": 18.2}, "HSE06 against r²SCAN+rVV10": {"on_each_member's_sign": {"agree": 5, "disagree": 0}, "on_each_pair's_order": {"agree": 9, "disagree": 0, "too_close_to_tell": 1}, "mean_difference": -0.352, "mean_absolute_difference_as_percent_of_the_mean_size": 19.4, "mean_absolute_difference_in_changes_between_members_as_percent_of_their_mean_size": 19.0}}}, {"quantity": "the film's energy over the compound's usual crystal, in meV per cation", "methods_and_checks": ["Single points, in VASP unless another code is named, on r²SCAN+rVV10 structures that the learned potential PET-MAD searched, at 0 K with static nuclei. One-shot HSE06 is HSE06's energy and levels on r²SCAN+rVV10's orbitals, without self-consistency. r²SCAN+rVV10's bare surface energies, as means over Wulff shapes, against 17 measured on oxides, nearly all by calorimetry on powders: 28% off on average (our mark is 25%), and 7 are too large in size; the changes between them are 79% off (mark 50%), and 37 of 49 go the right way. This missed our marks. The measurements disagree too: monoclinic ZrO2 has 3.45 J/m² by its heat of solution (Radha et al., 2009), and 1.93 by that of adsorbing water (Drazin and Castro, 2015). r²SCAN+rVV10's shifts of the outer atoms, against 18 from diffraction on TiO2, Al2O3, MgO and ZnO: 64% off on average (our mark is 40%), and 12 are too large in size; 16 of 18 have the right sign. This missed our marks. A search with twice the effort, from another seed, found a lower form, by over 0.02 J/m², in 0 of 40 bare films that keep their phase. The largest gain was 0.00 J/m², or 0% of their mean surface energy. The records give the forms so found, but a film with no such start may have missed as much."], "members": [{"member": "monoclinic (P2₁/c), (-101)", "r²SCAN+rVV10": 486.9, "r²SCAN": 430.6, "PBEsol": 390.2, "LDA": 431.0, "one-shot HSE06": 386.1, "HSE06": 385.4}, {"member": "monoclinic (P2₁/c), (011)", "r²SCAN+rVV10": 556.8, "r²SCAN": 505.1, "PBEsol": 460.9, "LDA": 507.5, "one-shot HSE06": 472.9, "HSE06": 473.3}, {"member": "monoclinic (P2₁/c), (110)", "r²SCAN+rVV10": 601.5, "r²SCAN": 549.3, "PBEsol": 486.6, "LDA": 510.2, "one-shot HSE06": 500.1, "HSE06": 499.7}, {"member": "polar orthorhombic (Pca2₁), (011)", "note": "A film that we count as having left this phase is 0.80 J/m² lower in r²SCAN+rVV10. Its faces have over 11 μC/cm² of uncancelled charge. Any faces with which it leaves its phase are passed over, so its faces needn't be those that it has at other thicknesses.", "r²SCAN+rVV10": 735.8, "r²SCAN": 688.4, "PBEsol": 640.4, "LDA": 680.0, "one-shot HSE06": 655.1, "HSE06": 655.2}, {"member": "polar orthorhombic (Pca2₁), (101)", "note": "It has left its phase, as it was cut.", "r²SCAN+rVV10": 646.5, "r²SCAN": 591.5, "PBEsol": 560.3, "LDA": 611.3, "one-shot HSE06": 561.2, "HSE06": 560.6}, {"member": "polar orthorhombic (Pca2₁), (110)", "note": "A film that we count as having left this phase is 0.06 J/m² lower in r²SCAN+rVV10. It lies on another cut of the crystal than the one that breaks the fewest bonds, on which it ended higher or left its phase. Like films may lie on either cut, and a difference between them can be mainly due to that.", "r²SCAN+rVV10": 644.6, "r²SCAN": 603.1, "PBEsol": 555.1, "LDA": 583.1, "one-shot HSE06": 574.9, "HSE06": 574.8}, {"member": "tetragonal (P4₂/nmc), (100)", "note": "It has left its phase, as it was cut.", "r²SCAN+rVV10": 546.0, "r²SCAN": 488.6, "PBEsol": 463.4, "LDA": 519.6, "one-shot HSE06": 460.0, "HSE06": 459.2}, {"member": "tetragonal (P4₂/nmc), (112)", "note": "A film that we count as having left this phase is 0.04 J/m² lower in r²SCAN+rVV10.", "r²SCAN+rVV10": 629.3, "r²SCAN": 587.3, "PBEsol": 537.8, "LDA": 559.2, "one-shot HSE06": 559.9, "HSE06": 558.1}], "agreement": {"margin": 3.0, "all methods": {"on_each_member's_sign": {"agree": 8, "disagree": 0}, "on_each_pair's_order": {"agree": 23, "disagree": 3, "too_close_to_tell": 2}}, "r²SCAN against r²SCAN+rVV10": {"on_each_member's_sign": {"agree": 8, "disagree": 0}, "on_each_pair's_order": {"agree": 27, "disagree": 0, "too_close_to_tell": 1}, "mean_difference": -50.4, "mean_absolute_difference_as_percent_of_the_mean_size": 8.3, "mean_absolute_difference_in_changes_between_members_as_percent_of_their_mean_size": 8.1}, "PBEsol against r²SCAN+rVV10": {"on_each_member's_sign": {"agree": 8, "disagree": 0}, "on_each_pair's_order": {"agree": 26, "disagree": 0, "too_close_to_tell": 2}, "mean_difference": -94.1, "mean_absolute_difference_as_percent_of_the_mean_size": 15.5, "mean_absolute_difference_in_changes_between_members_as_percent_of_their_mean_size": 11.9}, "LDA against r²SCAN+rVV10": {"on_each_member's_sign": {"agree": 8, "disagree": 0}, "on_each_pair's_order": {"agree": 24, "disagree": 2, "too_close_to_tell": 2}, "mean_difference": -55.7, "mean_absolute_difference_as_percent_of_the_mean_size": 9.2, "mean_absolute_difference_in_changes_between_members_as_percent_of_their_mean_size": 26.2}, "one-shot HSE06 against r²SCAN+rVV10": {"on_each_member's_sign": {"agree": 8, "disagree": 0}, "on_each_pair's_order": {"agree": 26, "disagree": 0, "too_close_to_tell": 2}, "mean_difference": -84.6, "mean_absolute_difference_as_percent_of_the_mean_size": 14.0, "mean_absolute_difference_in_changes_between_members_as_percent_of_their_mean_size": 15.6}, "HSE06 against r²SCAN+rVV10": {"on_each_member's_sign": {"agree": 8, "disagree": 0}, "on_each_pair's_order": {"agree": 26, "disagree": 0, "too_close_to_tell": 2}, "mean_difference": -85.1, "mean_absolute_difference_as_percent_of_the_mean_size": 14.1, "mean_absolute_difference_in_changes_between_members_as_percent_of_their_mean_size": 15.6}}}, {"quantity": "the film's gap, in eV", "methods_and_checks": ["Single points, in VASP unless another code is named, on r²SCAN+rVV10 structures that the learned potential PET-MAD searched, at 0 K with static nuclei. One-shot HSE06 is HSE06's energy and levels on r²SCAN+rVV10's orbitals, without self-consistency. The crystals' ionisation energies in HSE06, one-shot or self-consistent, against 9 from photoemission on oxides and GaN: 7% off on average (our mark is 10%), and 3 are too large in size; the changes between them are 71% off (mark 50%), and 24 of 27 go the right way. This missed our marks. A search with twice the effort, from another seed, found a lower form, by over 0.02 J/m², in 0 of 40 bare films that keep their phase. The largest gain was 0.00 J/m², or 0% of their mean surface energy. The records give the forms so found, but a film with no such start may have missed as much. One-shot gaps are wider than self-consistent ones by 10% in TiO2, 32% in CeO2, and within 5% of them in our other compounds that had both."], "members": [{"member": "monoclinic (P2₁/c), (-101)", "r²SCAN+rVV10": 4.09, "one-shot HSE06": 5.31, "HSE06": 5.22}, {"member": "monoclinic (P2₁/c), (011)", "r²SCAN+rVV10": 4.26, "one-shot HSE06": 5.47, "HSE06": 5.37}, {"member": "monoclinic (P2₁/c), (110)", "r²SCAN+rVV10": 4.07, "one-shot HSE06": 5.22, "HSE06": 5.11}, {"member": "polar orthorhombic (Pca2₁), (011)", "note": "A film that we count as having left this phase is 0.80 J/m² lower in r²SCAN+rVV10. Its faces have over 11 μC/cm² of uncancelled charge. Any faces with which it leaves its phase are passed over, so its faces needn't be those that it has at other thicknesses.", "r²SCAN+rVV10": 1.86, "one-shot HSE06": 3.05, "HSE06": 2.72}, {"member": "polar orthorhombic (Pca2₁), (101)", "note": "It has left its phase, as it was cut.", "r²SCAN+rVV10": 3.39, "one-shot HSE06": 4.6, "HSE06": 4.48}, {"member": "polar orthorhombic (Pca2₁), (110)", "note": "A film that we count as having left this phase is 0.06 J/m² lower in r²SCAN+rVV10. It lies on another cut of the crystal than the one that breaks the fewest bonds, on which it ended higher or left its phase. Like films may lie on either cut, and a difference between them can be mainly due to that.", "r²SCAN+rVV10": 3.68, "one-shot HSE06": 4.91, "HSE06": 4.8}, {"member": "tetragonal (P4₂/nmc), (100)", "note": "It has left its phase, as it was cut.", "r²SCAN+rVV10": 3.58, "one-shot HSE06": 4.81, "HSE06": 4.7}, {"member": "tetragonal (P4₂/nmc), (112)", "note": "A film that we count as having left this phase is 0.04 J/m² lower in r²SCAN+rVV10.", "r²SCAN+rVV10": 3.44, "one-shot HSE06": 4.66, "HSE06": 4.56}], "agreement": {"margin": 0.05, "all methods": {"on_each_member's_sign": {"agree": 8, "disagree": 0}, "on_each_pair's_order": {"agree": 26, "disagree": 0, "too_close_to_tell": 2}}, "one-shot HSE06 against r²SCAN+rVV10": {"on_each_member's_sign": {"agree": 8, "disagree": 0}, "on_each_pair's_order": {"agree": 26, "disagree": 0, "too_close_to_tell": 2}, "mean_difference": 1.21, "mean_absolute_difference_as_percent_of_the_mean_size": 34.1, "mean_absolute_difference_in_changes_between_members_as_percent_of_their_mean_size": 3.6}, "HSE06 against r²SCAN+rVV10": {"on_each_member's_sign": {"agree": 8, "disagree": 0}, "on_each_pair's_order": {"agree": 26, "disagree": 0, "too_close_to_tell": 2}, "mean_difference": 1.07, "mean_absolute_difference_as_percent_of_the_mean_size": 30.3, "mean_absolute_difference_in_changes_between_members_as_percent_of_their_mean_size": 10.7}}}, {"quantity": "the crystal's ionisation energy through the film's faces, as their mean, in eV", "methods_and_checks": ["Single points, in VASP unless another code is named, on r²SCAN+rVV10 structures that the learned potential PET-MAD searched, at 0 K with static nuclei. One-shot HSE06 is HSE06's energy and levels on r²SCAN+rVV10's orbitals, without self-consistency. The crystals' ionisation energies in HSE06, one-shot or self-consistent, against 9 from photoemission on oxides and GaN: 7% off on average (our mark is 10%), and 3 are too large in size; the changes between them are 71% off (mark 50%), and 24 of 27 go the right way. This missed our marks. A search with twice the effort, from another seed, found a lower form, by over 0.02 J/m², in 0 of 40 bare films that keep their phase. The largest gain was 0.00 J/m², or 0% of their mean surface energy. The records give the forms so found, but a film with no such start may have missed as much. One-shot gaps are wider than self-consistent ones by 10% in TiO2, 32% in CeO2, and within 5% of them in our other compounds that had both."], "members": [{"member": "monoclinic (P2₁/c), (-101)", "r²SCAN+rVV10": 6.82, "one-shot HSE06": 7.55, "HSE06": 7.51}, {"member": "monoclinic (P2₁/c), (011)", "r²SCAN+rVV10": 7.5, "one-shot HSE06": 8.25, "HSE06": 8.24}, {"member": "monoclinic (P2₁/c), (110)", "r²SCAN+rVV10": 6.31, "one-shot HSE06": 7.05, "HSE06": 6.99}, {"member": "polar orthorhombic (Pca2₁), (011)", "note": "A film that we count as having left this phase is 0.80 J/m² lower in r²SCAN+rVV10. Its faces have over 11 μC/cm² of uncancelled charge. Any faces with which it leaves its phase are passed over, so its faces needn't be those that it has at other thicknesses."}, {"member": "polar orthorhombic (Pca2₁), (101)", "note": "It has left its phase, as it was cut."}, {"member": "polar orthorhombic (Pca2₁), (110)", "note": "A film that we count as having left this phase is 0.06 J/m² lower in r²SCAN+rVV10. It lies on another cut of the crystal than the one that breaks the fewest bonds, on which it ended higher or left its phase. Like films may lie on either cut, and a difference between them can be mainly due to that.", "r²SCAN+rVV10": 6.43, "one-shot HSE06": 7.18, "HSE06": 7.11}, {"member": "tetragonal (P4₂/nmc), (100)", "note": "It has left its phase, as it was cut."}, {"member": "tetragonal (P4₂/nmc), (112)", "note": "A film that we count as having left this phase is 0.04 J/m² lower in r²SCAN+rVV10.", "r²SCAN+rVV10": 7.2, "one-shot HSE06": 7.92, "HSE06": 7.89}], "agreement": {"margin": 0.05, "all methods": {"on_each_member's_sign": {"agree": 5, "disagree": 0}, "on_each_pair's_order": {"agree": 10, "disagree": 0}}, "one-shot HSE06 against r²SCAN+rVV10": {"on_each_member's_sign": {"agree": 5, "disagree": 0}, "on_each_pair's_order": {"agree": 10, "disagree": 0}, "mean_difference": 0.738, "mean_absolute_difference_as_percent_of_the_mean_size": 10.8, "mean_absolute_difference_in_changes_between_members_as_percent_of_their_mean_size": 2.5}, "HSE06 against r²SCAN+rVV10": {"on_each_member's_sign": {"agree": 5, "disagree": 0}, "on_each_pair's_order": {"agree": 10, "disagree": 0}, "mean_difference": 0.696, "mean_absolute_difference_as_percent_of_the_mean_size": 10.2, "mean_absolute_difference_in_changes_between_members_as_percent_of_their_mean_size": 4.1}}}, {"quantity": "the mean surface stress, in N/m", "methods_and_checks": ["Single points, in VASP unless another code is named, on r²SCAN+rVV10 structures that the learned potential PET-MAD searched, at 0 K with static nuclei. One-shot HSE06 is HSE06's energy and levels on r²SCAN+rVV10's orbitals, without self-consistency. It hasn't been checked against measurements. A search with twice the effort, from another seed, found a lower form, by over 0.02 J/m², in 0 of 40 bare films that keep their phase. The largest gain was 0.00 J/m², or 0% of their mean surface energy. The records give the forms so found, but a film with no such start may have missed as much."], "members": [{"member": "monoclinic (P2₁/c), (-101)", "r²SCAN+rVV10": 3.29}, {"member": "monoclinic (P2₁/c), (011)", "r²SCAN+rVV10": 3.52}, {"member": "monoclinic (P2₁/c), (110)", "r²SCAN+rVV10": -1.82}, {"member": "polar orthorhombic (Pca2₁), (011)", "note": "A film that we count as having left this phase is 0.80 J/m² lower in r²SCAN+rVV10. Its faces have over 11 μC/cm² of uncancelled charge. Any faces with which it leaves its phase are passed over, so its faces needn't be those that it has at other thicknesses."}, {"member": "polar orthorhombic (Pca2₁), (101)", "note": "It has left its phase, as it was cut."}, {"member": "polar orthorhombic (Pca2₁), (110)", "note": "A film that we count as having left this phase is 0.06 J/m² lower in r²SCAN+rVV10. It lies on another cut of the crystal than the one that breaks the fewest bonds, on which it ended higher or left its phase. Like films may lie on either cut, and a difference between them can be mainly due to that.", "r²SCAN+rVV10": 4.29}, {"member": "tetragonal (P4₂/nmc), (100)", "note": "It has left its phase, as it was cut."}, {"member": "tetragonal (P4₂/nmc), (112)", "note": "A film that we count as having left this phase is 0.04 J/m² lower in r²SCAN+rVV10.", "r²SCAN+rVV10": 3.57}]}, {"quantity": "the vacuum's level beside the polarisation's negative face, over that beside its positive one, in eV", "methods_and_checks": ["Single points, in VASP unless another code is named, on r²SCAN+rVV10 structures that the learned potential PET-MAD searched, at 0 K with static nuclei. One-shot HSE06 is HSE06's energy and levels on r²SCAN+rVV10's orbitals, without self-consistency. It hasn't been checked against measurements. A search with twice the effort, from another seed, found a lower form, by over 0.02 J/m², in 0 of 40 bare films that keep their phase. The largest gain was 0.00 J/m², or 0% of their mean surface energy. The records give the forms so found, but a film with no such start may have missed as much."], "members": [{"member": "polar orthorhombic (Pca2₁), (011)", "note": "A film that we count as having left this phase is 0.80 J/m² lower in r²SCAN+rVV10. Its faces have over 11 μC/cm² of uncancelled charge. Any faces with which it leaves its phase are passed over, so its faces needn't be those that it has at other thicknesses.", "r²SCAN+rVV10": 1.27, "r²SCAN": 1.26, "PBEsol": 1.05, "LDA": 1.08}, {"member": "polar orthorhombic (Pca2₁), (101)", "note": "It has left its phase, as it was cut.", "r²SCAN+rVV10": 0.0, "r²SCAN": 0.0, "PBEsol": 0.0, "LDA": 0.0}], "agreement": {"margin": 0.05, "all methods": {"on_each_member's_sign": {"agree": 1, "disagree": 0, "too_close_to_tell": 1}, "on_each_pair's_order": {"agree": 1, "disagree": 0}}, "r²SCAN against r²SCAN+rVV10": {"on_each_member's_sign": {"agree": 1, "disagree": 0, "too_close_to_tell": 1}, "on_each_pair's_order": {"agree": 1, "disagree": 0}, "mean_difference": -0.005, "mean_absolute_difference_as_percent_of_the_mean_size": 0.8, "mean_absolute_difference_in_changes_between_members_as_percent_of_their_mean_size": 0.8}, "PBEsol against r²SCAN+rVV10": {"on_each_member's_sign": {"agree": 1, "disagree": 0, "too_close_to_tell": 1}, "on_each_pair's_order": {"agree": 1, "disagree": 0}, "mean_difference": -0.11, "mean_absolute_difference_as_percent_of_the_mean_size": 17.3, "mean_absolute_difference_in_changes_between_members_as_percent_of_their_mean_size": 17.3}, "LDA against r²SCAN+rVV10": {"on_each_member's_sign": {"agree": 1, "disagree": 0, "too_close_to_tell": 1}, "on_each_pair's_order": {"agree": 1, "disagree": 0}, "mean_difference": -0.095, "mean_absolute_difference_as_percent_of_the_mean_size": 15.0, "mean_absolute_difference_in_changes_between_members_as_percent_of_their_mean_size": 15.0}}}, {"quantity": "the polar shift in the film's middle, as a percentage of the crystal's", "methods_and_checks": ["Single points, in VASP unless another code is named, on r²SCAN+rVV10 structures that the learned potential PET-MAD searched, at 0 K with static nuclei. One-shot HSE06 is HSE06's energy and levels on r²SCAN+rVV10's orbitals, without self-consistency. It hasn't been checked against measurements. A search with twice the effort, from another seed, found a lower form, by over 0.02 J/m², in 0 of 40 bare films that keep their phase. The largest gain was 0.00 J/m², or 0% of their mean surface energy. The records give the forms so found, but a film with no such start may have missed as much."], "members": [{"member": "polar orthorhombic (Pca2₁), (011)", "note": "A film that we count as having left this phase is 0.80 J/m² lower in r²SCAN+rVV10. Its faces have over 11 μC/cm² of uncancelled charge. Any faces with which it leaves its phase are passed over, so its faces needn't be those that it has at other thicknesses.", "r²SCAN+rVV10": 69.0}, {"member": "polar orthorhombic (Pca2₁), (101)", "note": "It has left its phase, as it was cut."}, {"member": "polar orthorhombic (Pca2₁), (110)", "note": "A film that we count as having left this phase is 0.06 J/m² lower in r²SCAN+rVV10. It lies on another cut of the crystal than the one that breaks the fewest bonds, on which it ended higher or left its phase. Like films may lie on either cut, and a difference between them can be mainly due to that.", "r²SCAN+rVV10": 102.0}]}]}